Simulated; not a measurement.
{"formula": "YPtZn", "space_group": "Cmcm", "property": "plasma frequency and Fermi velocity", "method": {"name": "r²SCAN", "program": "The DFT code and BoltzTraP2 26.3.1", "known_error": "In our tests on 28 metals, its plasma frequencies missed the measured ones by 13% in the median and were mostly too high, most of all in the magnets Fe and FeSn, at 1.7 and 2.6 times the measured."}, "notes": ["BoltzTraP2 interpolated the bands from 1918 irreducible k-points. The sums over the Fermi surface are at 300 K, without spin–orbit coupling. The plasma frequency is Drude's, unscreened. All electrons are taken to have one mean free path λ, which isn't calculated. Correlations that make electrons heavier are left out."], "caution": "The crystal's structure or ground state is in some doubt; see the notes after the results.", "structure": {"cell": {"a": 4.276, "b": 9.904, "c": 5.492}, "sites": [["Y", "4c", 0, 0.2924, 0.25], ["Pt", "4c", 0, 0.5931, 0.25], ["Zn", "4a", 0, 0, 0]], "relaxed_in": "r²SCAN", "starting_structure": "a calculated one, made by putting other elements into a structure from the Materials Project or the Crystallography Open Database and relaxing it with the learned potential PET-OMat"}, "values": {"plasma_frequency_eV": 4.98, "rms_fermi_velocity_1e5_m_per_s": 6.25, "resistivity_times_mean_free_path_1e-16_ohm_m2": 13.8, "lowest_plasma_frequency_eV": 3.85, "highest_plasma_frequency_eV": 6.14, "resistivity_times_mean_free_path_along_best_axis_1e-16_ohm_m2": 10.7, "resistivity_times_mean_free_path_along_worst_axis_1e-16_ohm_m2": 18.9}, "ground_state": {"method": "r²SCAN", "program": "dft", "energy_above_hull_meV_per_atom": 25, "magnetic_order": "none"}, "notes_on_the_results": {"notes": ["The plasma frequency is 6.14 eV along a, 4.67 along c and 3.85 along b, with a root mean square of 4.98. On their own k-mesh, these sums have 0.47 states per eV and atom at the Fermi level.", "The resistivity times λ is 10.7 × 10⁻¹⁶ Ω m² along a, 14.1 along c and 18.9 along b, with a harmonic mean of 13.8.", "The remaining notes are on the crystal's structure and ground state.", "The crystal lies 25 meV per atom above another structure of this formula, one built by analogy with a form of ErPtZn, in space group Pnma."]}, "run_times": {"this_property": ["r²SCAN single point with band energies (6 atoms, 384 k-points, bands at 120 k-points): 20 s on 4 vCPUs (Intel Xeon).", "r²SCAN single point with band energies, 6 runs (6 atoms, 384 k-points): from 6 s (bands at 320 k-points) to 27 s (bands at 1,918 k-points) on 16 vCPUs, summing to 66 s.", "BoltzTraP2, band interpolation and Boltzmann transport, 4 runs (6 atoms, 5 bands): from 8 s (280 irreducible k-points) to 25 s (1,918 irreducible k-points) on 4 vCPUs (AMD EPYC), summing to 56 s.", "Together these used 23 vCPU-minutes."]}}